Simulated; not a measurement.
{"formula": "Hf2Co2Ir2GaAl", "space_group": "P-4m2", "property": "Bader charges", "method": {"name": "r²SCAN, with Bader's analysis of the density", "program": "our DFT code", "known_error": "In our tests on over 100 crystals, our DFT code's and VASP's mean charges of an element differed by 0.01 e in the median, and by about 0.3 e at most, in perchlorates, where our DFT code's match a calculation with all the electrons."}, "notes": ["A Bader charge is not an oxidation state: in a salt it's usually smaller, and in an alloy it also counts how the atoms share the space.", "Our own script averages the atoms' charges, and gives any maximum of the density on a bond between two like atoms of a non-metal or metalloid to those atoms.", "Electrons between the atoms, as in an electride, count as an atom's unless the density has a maximum there.", "The values leave out spin–orbit coupling.", "The remaining notes are on the crystal's structure and ground state.", "r²SCAN can give a metal moments that are too large, or that the real one lacks, and can choose the wrong order."], "values": {"mean_charges_e": {"Hf": 1.67, "Co": -0.41, "Ir": -2.33, "Ga": 0.32, "Al": 1.82}, "mean_basin_volumes_Å3": {"Hf": 12.0, "Co": 13.8, "Ir": 24.0, "Ga": 12.7, "Al": 6.4}}, "structure": {"cell": {"a": 4.378, "c": 6.197}, "sites": [["Hf", "1a", 0, 0, 0], ["Hf", "1c", 0.5, 0.5, 0.5], ["Co", "2g", 0, 0.5, 0.2505], ["Ir", "2g", 0, 0.5, 0.7469], ["Ga", "1b", 0.5, 0.5, 0], ["Al", "1d", 0, 0, 0.5]], "relaxed_in": "r²SCAN", "starting_structure": "a calculated one from the Open Quantum Materials Database"}, "ground_state": {"method": "r²SCAN", "program": "our DFT code", "energy_above_hull_meV_per_atom": 0, "magnetic_order": "antiferromagnetic"}, "run_times": {"this_property": ["Our DFT code, r²SCAN single point with Bader charges (8 atoms, 720 k-points, spin-polarised): 62 s on 16 vCPUs (AMD EPYC)."]}}